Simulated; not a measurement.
{"formula": "CaAl2O4", "space_group": "P2_1/m", "property": "point defect", "of": {"defect": "interstitial H"}, "method": {"name": "r²SCAN supercell at one k-point, searched from several starting structures in PBEsol, corrected for its size, and set against HSE06's band edges", "program": "VASP 6.6.1, with our DFT code for the band edges and the permittivity, and pydefect 0.10.1 for the correction", "known_error": "Hydrogen's levels were 0.07 eV from measured ones on average in eight semiconductors, though in wide gaps it came out deep where a shallow state is also seen; formation energies were 0.5 eV off for Schottky and Frenkel pairs, nearly all in halides, and a like calculation of neutral oxygen vacancies was 0.8 eV off."}, "notes": ["Charges from +1 to −1 were calculated, in a supercell of 112 atoms whose images lie 11.0 Å apart. There, at one mean-value k-point, away from Γ, VASP relaxed eleven defect structures with PBEsol, and then, with r²SCAN, the best at each charge that the defect held. A relaxation stops, often at its first step in the second functional, once it is predicted to gain under 4 meV more in the first or 8 meV in the second, and that gain is counted. One that runs out of steps may have up to 50 meV left. The size correction (after Kumagai and Oba) uses a static permittivity of 8.9 to 10.4 by axis.", "Only its likeliest places were calculated, so a lower one may have been missed. Only the nearest neighbours are listed, so longer bonds may be left out. HSE06 often makes so wide a gap too narrow, by a few tenths of an eV or, in the widest, by over 2 eV, so levels may lie further from one edge or both than is given, and one just inside the true gap may be missed. The edges' error also passes into the formation energies of charged states, and of those with a shallow or localised carrier.", "The remaining notes are on the crystal's structure and ground state.", "The gap in r²SCAN is typically 20 to 30% too narrow, by our tests."], "structure": {"cell": {"a": 5.559, "b": 3.762, "c": 7.052, "beta": 101.4}, "sites": [["Ca", "2e", 0.2312, 0.25, 0.4282], ["Al", "2e", 0.3464, 0.25, 0.8712], ["Al", "2e", 0.8442, 0.25, 0.8877], ["O", "2e", 0.0424, 0.25, 0.6969], ["O", "2e", 0.1433, 0.25, 0.0746], ["O", "2e", 0.5568, 0.25, 0.6934], ["O", "2e", 0.6421, 0.25, 0.0715]], "relaxed_in": "r²SCAN", "starting_structure": "a calculated one from the Materials Project"}, "values": {"host_band_gap_eV": 6.88, "stable_charges": [1, -1], "transition_levels": [{"charges": "+1/-1", "above_valence_band_eV": 3.91, "below_conduction_band_eV": 2.97}], "formation_energy_with_fermi_level_at_valence_band_top_eV": {"+1": -1.52, "0": 3.12, "-1": 6.31}, "formation_energy_with_fermi_level_in_mid_gap_eV": 1.92, "growth_for_these_energies": {"favours_the_defect": "most", "chemical_potentials_from_elements_at_0_K_eV": {"H": -0.71}, "in_equilibrium_with": ["H₂ gas at 1000 K and 1 bar"]}}, "ground_state": {"method": "r²SCAN", "program": "our DFT code", "energy_above_hull_meV_per_atom": 0, "magnetic_order": "none"}, "notes_on_the_results": {"notes": ["Aligned by the mean electrostatic potential, HSE06's valence-band top lies 0.81 eV below r²SCAN's, and its conduction-band bottom 0.36 eV above r²SCAN's, whose gap is 5.71 eV with the supercell's settings. Unless it is said below, a deep level stays put while those edges move, so its depth changes by that edge's shift.", "The level (+1/−1) takes more than one electron at once (negative U), and there the charge 0 lies 0.72 eV higher.", "At a charge of +1, it has 1 O at 0.98 Å. At a charge of −1, it has 2 Ca at 2.09 Å and 5 O at 2.39 to 2.55 Å.", "H₂ is taken as no richer than at 1000 K and 1 bar, and all else is at 0 K. Steam and hydrogen's other gaseous compounds are counted only as solids at 0 K, so in a crystal that hydrogen reduces easily the true formation energy is higher. With the Fermi level less than 1.52 eV above the valence-band top, or less than 0.58 eV below the conduction-band bottom, its energy is below zero, so it would form until it had pushed the Fermi level back."]}, "run_times": {"this_property": ["Our DFT code, r²SCAN single point (14 atoms, 60 k-points): 4 s on 4 vCPUs (AMD EPYC).", "Our DFT code, HSE06 single point with band energies (14 atoms, 36 k-points, bands at 4 k-points): 27 s on 16 vCPUs (AMD EPYC).", "Our DFT code, r²SCAN single point with band energies (14 atoms, 128 k-points, bands at 4 k-points): 10 s on 4 vCPUs (AMD EPYC).", "Our DFT code, r²SCAN DFPT Γ-point phonons, permittivity and Born charges with their ground state (14 atoms, 60 k-points, further k-points of its own for the field's response): 17 s on 16 vCPUs (AMD EPYC).", "pydefect, finite-size charge corrections, 11 runs: 2 s each on 4 vCPUs (AMD EPYC), summing to 22 s.", "Its runs, timed or not, include those on the perfect crystal, and any on an element, but not those behind its hull of competing phases."]}}